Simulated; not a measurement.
{"formula": "Cs2CO3", "space_group": "P2_1/c", "property": "band gap", "method": {"name": "HSE06, without phonons or spin–orbit coupling, but for the values that name the coupling", "program": "dft"}, "notes": ["Coordinates of k are in the reciprocal axes of the conventional cell."], "structure": {"cell": {"a": 6.105, "b": 10.106, "c": 8.301, "beta": 97.15}, "sites": [["Cs", "4e", 0.2453, 0.1976, 0.4857], ["Cs", "4e", 0.2528, 0.5886, 0.3324], ["C", "4e", 0.2675, 0.5708, 0.7389], ["O", "4e", 0.1331, 0.606, 0.8395], ["O", "4e", 0.2458, 0.044, 0.1688], ["O", "4e", 0.4252, 0.6487, 0.7073]], "relaxed_in": "r²SCAN", "starting_structure": "a calculated one from the Materials Project"}, "values": {"band_gap_eV": 5.08, "gap_type": "indirect, but nearly direct", "valence_top_at": "zone-boundary point k = (0.5, 0, 0)", "conduction_bottom_at": "Γ", "least_direct_gap_eV": 5.1, "least_direct_gap_at": "Γ", "band_gap_with_spin_orbit_eV": 5.08}, "ground_state": {"method": "r²SCAN", "program": "dft", "energy_above_hull_meV_per_atom": 0, "band_gap_eV": 3.99, "magnetic_order": "none"}, "notes_on_the_results": {"notes": ["Spin–orbit coupling doesn't change the gap in r²SCAN on this structure, and so is taken not to change HSE06's."], "on_the_method": {"known_error": "In our tests on crystals other than halides to which it gave 4 to 6 eV, HSE06 missed 14 measured band gaps by 0.4 eV on average, nearly always too narrow, and 28 edges of absorption by as much, either way."}}, "run_times": {"this_property": ["HSE06 single point with band energies (24 atoms, 12 k-points, bands at 7 k-points): 31 s on 16 vCPUs (AMD EPYC).", "r²SCAN+SOC single point with band energies (24 atoms, 24 k-points, with a search for the band edges over many further k-points): 25 s on 16 vCPUs (AMD EPYC).", "Together these used 15 vCPU-minutes.", "Of these, the runs added for a study of the band edges with spin–orbit coupling (methods run: r²SCAN+SOC) used 6.7 vCPU-minutes.", "A calculation may also rest on runs that weren't added for it."]}}